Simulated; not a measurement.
{"formula": "C18H16N2O4", "space_group": "P-1", "property": "orbital make-up of the electronic states", "method": {"name": "r²SCAN+rVV10, with Löwdin's projections of the states", "program": "our DFT code", "known_error": "In our tests on 61 crystals, our DFT code and VASP agreed within 0.05 eV on a centre and 1 point on a share nine times in ten, but another choice of orbitals often changes a share by 10 to 60% of itself, and typically moves a centre by 0.1 eV, or by 0.3 for an early metal's d and 0.7 for a metal's p."}, "notes": ["Our DFT code projects the states on free atoms' orbitals, made orthogonal by Löwdin's method, and our own script averages over energy, so counts and shares are approximate.", "A shell's centre is the mean energy of the middle 80% of its filled states, over all its element's atoms, and its marks are the means around their 10% and 90% points. Its count includes its share of the bonds, so a formally empty shell has one too.", "What a shell has below the lowest energy that is counted, as in the 2s bands of N, O and F, is left out, so its count can be short.", "Energies are from the valence-band top, and states are counted down to −12 eV. A shell may have gaps between its marks, so its centre is a mean and needn't be a level. Weight in a distant band can pull a mark far out, and the centre too.", "The shares of the highest filled and the lowest empty state are means over any states that are degenerate with them. Those within 0.3 eV can differ, since a flatter band nearby can outweigh that state.", "The rest of the states lies in shells that aren't named, such as most elements' outer s, or in no orbital, as between the atoms.", "The remaining notes are on the crystal's structure and ground state.", "In a crystal of molecules, the gap in r²SCAN+rVV10 was typically 35 to 45% narrower than by G₀W₀ in our tests."], "values": {"filled_shells": {"C 2p": {"electrons_per_atom": 2.7, "centre_eV": -4.68, "lower_mark_eV": -9.4, "upper_mark_eV": -0.8}, "H 1s": {"electrons_per_atom": 0.7, "centre_eV": -5.65, "lower_mark_eV": -9.7, "upper_mark_eV": -2.8}, "O 2p": {"electrons_per_atom": 4.7, "centre_eV": -3.21, "lower_mark_eV": -7.6, "upper_mark_eV": -0.4}, "N 2p": {"electrons_per_atom": 3.6, "centre_eV": -3.95, "lower_mark_eV": -9.7, "upper_mark_eV": -0.7}}, "shares_within_0.3_eV_of_the_valence_band_top_percent": {"C 2p": 77, "O 2p": 14, "N 2p": 7, "the rest": 1}, "shares_within_0.3_eV_of_the_conduction_band_bottom_percent": {"C 2p": 78, "N 2p": 11, "O 2p": 8, "the rest": 3}, "shares_of_the_highest_filled_state_percent": {"C 2p": 87, "N 2p": 9, "O 2p": 4, "the rest": 1}, "shares_of_the_lowest_empty_state_percent": {"C 2p": 79, "N 2p": 17, "O 2p": 1, "the rest": 3}}, "structure": {"cell": {"a": 5.744, "b": 7.745, "c": 8.675, "alpha": 81.66, "beta": 76.45, "gamma": 78.28}, "sites": [["C", "2i", 0.0209, 0.4375, 0.4496], ["C", "2i", 0.0688, 0.1416, 0.7716], ["C", "2i", 0.2346, 0.4034, 0.3227], ["C", "2i", 0.2441, 0.279, 0.2183], ["C", "2i", 0.3206, 0.0964, 0.6809], ["C", "2i", 0.363, 0.5619, 0.8203], ["C", "2i", 0.3768, 0.0207, 0.5438], ["C", "2i", 0.4381, 0.4856, 0.2995], ["C", "2i", 0.4505, 0.2406, 0.1007], ["H", "2i", 0.1104, 0.6493, 0.5379], ["H", "2i", 0.095, 0.2084, 0.2311], ["H", "2i", 0.1184, 0.7434, 0.0362], ["H", "2i", 0.204, 0.4995, 0.8412], ["H", "2i", 0.2332, 0.99, 0.4951], ["H", "2i", 0.4636, 0.127, 0.7295], ["H", "2i", 0.4433, 0.5852, 0.3737], ["H", "2i", 0.4615, 0.1455, 0.018], ["O", "2i", 0.06, 0.2215, 0.898], ["O", "2i", 0.1106, 0.8903, 0.2653], ["N", "2i", 0.355, 0.6833, 0.9178]], "relaxed_in": "r²SCAN+rVV10", "starting_structure": "a measured one from the Crystallography Open Database"}, "ground_state": {"method": "r²SCAN+rVV10", "program": "our DFT code", "energy_above_hull_meV_per_atom": 213, "magnetic_order": "none"}, "notes_on_the_results": {"notes": ["The remaining notes are on the crystal's structure and ground state.", "Its volume ends 8% smaller than in the measured structure from which it began. The calculation leaves out thermal and zero-point expansion."]}, "run_times": {"this_property": ["Our DFT code, r²SCAN+rVV10 single point with density of states (40 atoms, 60 k-points, 560-point k-mesh for the density of states): 56 s on 16 vCPUs (AMD EPYC)."]}}